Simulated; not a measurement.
{"material": "KTaO₃/SrZrO₃ on PrScO₃(001)", "family": "junctions of perovskite oxides", "design": {"substrate": "PrScO3", "face": "001", "first": "KTaO3", "second": "SrZrO3"}, "junction": "KTaO₃/SrZrO₃ on PrScO₃(001)", "structure": "perovskite", "substrate": "PrScO₃", "face": "(001)", "method": {"program": "dft", "version": "0.2.0 for most permittivities and relaxations of superlattices", "settings": "PAW at 520 eV. Each layer is relaxed in r²SCAN as a strained bulk crystal. Its band edges are those of a dielectric-dependent hybrid, which is PBE0 with its share of exact exchange set once to the inverse of the layer's electronic permittivity in r²SCAN. r²SCAN adds the shifts from a finer k-mesh and from spin–orbit coupling. The potentials at the atoms of an r²SCAN superlattice line up the two layers, whose middles are held while the interfaces relax, and the barriers are the mean of its two interfaces'."}, "check_against_measurements": {"summary": "The barrier for holes was compared with five measured junctions (Schafranek et al., 2011; Treske et al., 2015; Baniecki et al., 2017; Kim et al., 2019; Hoffmann et al., 2026), which are too few for a verdict. Two of the five are photoemission values that their authors think 0.3 and 0.4 eV too small, and two more junctions were left out since laboratories disagree. Its mean error was 0.58 eV in a value, more than the measured values' mean size of 0.34 eV, and 0.43 eV in a change between two junctions, which beats predicting no change (0.73 eV) only through one of the five. Two barriers calculated as 1.1 eV were measured as 0.16 and 0.30 eV, and one calculated as −0.54 eV as 0.15 eV. HSE06, which hadn't been chosen beforehand, did better on the same five, with 0.37 eV in a value and 0.16 eV in a change. The barrier for electrons did worse than predicting no change, with a mean error of 1.2 eV on six junctions, whose values were derived from valence offsets and gaps, or from tunnelling fits that their authors call underestimates (Kim et al., 2017 and 2019; Cho et al., 2021). Alloys and the gaps are unchecked.", "properties": {"barrier for holes": {"bar": "missed, with too few cases, an error in a change of 0.43 eV, against a bar of 0.35 and 0.73 for predicting no change, and an error in a value of 0.58 eV, against a bar of 0.17", "least_change_taken_as_resolved": "0.75 eV"}}, "failed": {"barrier for electrons": "an error in a change of 0.83 eV, against a bar of 0.13 and 0.27 for predicting no change"}}, "warnings": "An alloy is one small ordered cell, the interfaces are undoped, and the atoms don't vibrate. Whether a layer could be grown, or would relax its strain, separate or take another structure, is untested. Each bulk layer keeps a centre of inversion, so a ferroelectric is calculated unpolarised. The superlattice's free planes can polarise. In five junctions with a titanate, barring their moves in the plane changed the r²SCAN line-up by up to 0.05 eV. Relaxed in the DFT code's r²SCAN, eleven alloys' lattice constants lay from 0.1% below to 0.8% above the interpolated ones, so an alloy's strains can be out by that much. Two B cations in equal amounts are in rock-salt order, whose gap may be far from a random alloy's. The layers share an AO plane at one interface and a BO₂ plane at the other, and the barriers are the mean of the two. Those planes leave no charge even where the cations' valences differ, so any electron gas is left out.", "definitions": "The barrier for electrons is the second layer's conduction edge less the first's, and that for holes is the first's valence edge less the second's. Of the four methods, the last is the result, and the only one that the check against measurements speaks of. The substrate only sets the lattice in the plane. Strain is positive under tension, against a lattice that in an alloy is interpolated linearly between calculated ones.", "barriers_from_the_first_layer_into_the_second_eV": {"r²SCAN": {"electrons": 1.536, "holes": 0.178}, "HSE06": {"electrons": 1.567, "holes": 0.218}, "dielectric-dependent hybrid": {"electrons": 1.66, "holes": 0.42}, "that hybrid with spin–orbit coupling": {"electrons": 1.795, "holes": 0.404}}, "calculated_alignment": "straddling (type I)", "layers": [{"material": "KTaO₃", "is_an_ordered_model_of_an_alloy": false, "strains_along_the_cell_vectors_in_the_plane_percent": [1.15, 1.15], "principal_strains_in_the_plane_percent": [1.15, 1.15], "strain_along_the_growth_percent": -0.4, "mean_bonds_A": {"Ta–O": 2.008}, "mean_B_O_B_angles_degrees": {"in the plane": 180.0, "across the plane": 180.0}, "electronic_permittivity_r2scan": 4.95, "share_of_exact_exchange": 0.202, "orbitals_of_the_edges_r2scan": {"valence": {"O 2p": 1.0}, "conduction": {"Ta 5d": 1.0}}, "gap_eV": {"r²SCAN": 2.543, "HSE06": 3.49, "dielectric-dependent hybrid": 3.816, "that hybrid with spin–orbit coupling": 3.677}, "structure_before_relaxing_A": {"symbols": ["O", "O", "O", "O", "O", "O", "O", "O", "O", "O", "O", "O", "Ta", "Ta", "Ta", "Ta", "K", "K", "K", "K"], "cell": [[5.708, 0.0, 0.0], [0.0, 5.708, 0.0], [0.0, 0.0, 7.925352]], "positions": [[1.2843, 1.5697, -0.198144], [4.1383, 1.2843, 0.198144], [1.5697, 4.4237, -0.198144], [4.4237, 4.1383, 0.198144], [0.285385, 0.0, 1.981338], [2.568615, 2.854, 1.981338], [1.2843, 1.5697, 4.16082], [4.1383, 1.2843, 3.764532], [1.5697, 4.4237, 4.16082], [4.4237, 4.1383, 3.764532], [-0.285385, 0.0, 5.944014], [3.139385, 2.854, 5.944014], [0.0, 0.0, 0.0], [2.854, 2.854, 0.0], [0.0, 0.0, 3.962676], [2.854, 2.854, 3.962676], [2.854, 0.0, 1.981338], [0.0, 2.854, 1.981338], [2.854, 0.0, 5.944014], [0.0, 2.854, 5.944014]]}, "structure_after_relaxing_A": {"symbols": ["O", "O", "O", "O", "O", "O", "O", "O", "O", "O", "O", "O", "Ta", "Ta", "Ta", "Ta", "K", "K", "K", "K"], "cell": [[5.708, 0.0, 0.0], [0.0, 5.708, 0.0], [0.0, 0.0, 7.948226]], "positions": [[1.426995, 1.426994, 7.948016], [4.280995, 1.427006, 0.00021], [1.427005, 4.280994, 7.948016], [4.281005, 4.281006, 0.00021], [0.000312, 1.4e-05, 1.987057], [2.853688, 2.854014, 1.987057], [1.426995, 1.426994, 3.974323], [4.280995, 1.427006, 3.973903], [1.427005, 4.280994, 3.974323], [4.281005, 4.281006, 3.973903], [5.707688, -1.4e-05, 5.96117], [2.854312, 2.853986, 5.96117], [-0.0, -0.0, 0.0], [2.854, 2.854, 0.0], [-0.0, -0.0, 3.974113], [2.854, 2.854, 3.974113], [2.854032, -8.9e-05, 1.987057], [-3.2e-05, 2.853911, 1.987057], [2.853968, 8.9e-05, 5.96117], [3.2e-05, 2.854089, 5.96117]]}}, {"material": "SrZrO₃", "is_an_ordered_model_of_an_alloy": false, "strains_along_the_cell_vectors_in_the_plane_percent": [-1.79, -1.79], "principal_strains_in_the_plane_percent": [-1.79, -1.79], "strain_along_the_growth_percent": 1.28, "mean_bonds_A": {"Zr–O": 2.088}, "mean_B_O_B_angles_degrees": {"in the plane": 153.5, "across the plane": 158.8}, "electronic_permittivity_r2scan": 4.25, "share_of_exact_exchange": 0.235, "orbitals_of_the_edges_r2scan": {"valence": {"O 2p": 0.977, "Zr 4p": 0.005, "Sr 5s": 0.009}, "conduction": {"O 2p": 0.026, "Zr 4d": 0.973}}, "gap_eV": {"r²SCAN": 4.257, "HSE06": 5.275, "dielectric-dependent hybrid": 5.896, "that hybrid with spin–orbit coupling": 5.876}, "structure_before_relaxing_A": {"symbols": ["O", "O", "O", "O", "O", "O", "O", "O", "O", "O", "O", "O", "Zr", "Zr", "Zr", "Zr", "Sr", "Sr", "Sr", "Sr"], "cell": [[5.708, 0.0, 0.0], [0.0, 5.708, 0.0], [0.0, 0.0, 8.309537]], "positions": [[1.2843, 1.5697, -0.207723], [4.1383, 1.2843, 0.207723], [1.5697, 4.4237, -0.207723], [4.4237, 4.1383, 0.207723], [0.285421, 0.0, 2.077384], [2.568579, 2.854, 2.077384], [1.2843, 1.5697, 4.362492], [4.1383, 1.2843, 3.947045], [1.5697, 4.4237, 4.362492], [4.4237, 4.1383, 3.947045], [-0.285421, 0.0, 6.232152], [3.139421, 2.854, 6.232152], [0.0, 0.0, 0.0], [2.854, 2.854, 0.0], [0.0, 0.0, 4.154768], [2.854, 2.854, 4.154768], [2.854, 0.0, 2.077384], [0.0, 2.854, 2.077384], [2.854, 0.0, 6.232152], [0.0, 2.854, 6.232152]]}, "structure_after_relaxing_A": {"symbols": ["O", "O", "O", "O", "O", "O", "O", "O", "O", "O", "O", "O", "Zr", "Zr", "Zr", "Zr", "Sr", "Sr", "Sr", "Sr"], "cell": [[5.708, 0.0, 0.0], [0.0, 5.708, 0.0], [0.0, 0.0, 8.3252]], "positions": [[1.163362, 1.690881, 8.031573], [4.017362, 1.163119, 0.293627], [1.690638, 4.544881, 8.031573], [4.544638, 4.017119, 0.293627], [0.378951, 0.093075, 2.0813], [2.475049, 2.947075, 2.0813], [1.163362, 1.690881, 4.456226], [4.017362, 1.163119, 3.868973], [1.690638, 4.544881, 4.456226], [4.544638, 4.017119, 3.868973], [5.329049, -0.093075, 6.2439], [3.232951, 2.760925, 6.2439], [0.0, 0.0, -0.0], [2.854, 2.854, -0.0], [0.0, 0.0, 4.1626], [2.854, 2.854, 4.1626], [2.879237, -0.167969, 2.0813], [-0.025237, 2.686031, 2.0813], [2.828763, 0.167969, 6.2439], [0.025237, 3.021969, 6.2439]]}}], "superlattice": {"thicknesses_A": {"KTaO₃": 21.9, "SrZrO₃": 27.1}, "atoms_held": [1, 3, 6, 8, 11, 14, 17, 20, 23, 26, 29, 31, 34, 36, 39, 42, 45, 48, 51, 53, 56, 59, 63, 66, 70, 73, 76, 79, 82, 85, 89, 92, 95, 98, 102, 105, 108, 111, 115, 118], "structure_before_relaxing_A": {"symbols": ["O", "O", "O", "O", "O", "O", "O", "O", "O", "O", "O", "O", "O", "O", "O", "O", "O", "O", "O", "O", "O", "O", "O", "O", "O", "O", "O", "O", "O", "O", "O", "O", "O", "Ta", "Ta", "Ta", "Ta", "Ta", "Ta", "Ta", "Ta", "Ta", "Ta", "Ta", "K", "K", "K", "K", "K", "K", "K", "K", "K", "K", "K", "O", "O", "O", "O", "O", "O", "O", "O", "O", "O", "O", "O", "O", "O", "O", "O", "O", "O", "O", "O", "O", "O", "O", "O", "O", "O", "O", "O", "O", "O", "O", "O", "O", "O", "O", "O", "O", "O", "O", "Zr", "Zr", "Zr", "Zr", "Zr", "Zr", "Zr", "Zr", "Zr", "Zr", "Zr", "Zr", "Zr", "Sr", "Sr", "Sr", "Sr", "Sr", "Sr", "Sr", "Sr", "Sr", "Sr", "Sr", "Sr", "Sr"], "cell": [[5.708, 0.0, 0.0], [0.0, 5.708, 0.0], [0.0, 0.0, 48.914522]], "positions": [[1.426995, 1.426994, 48.914311], [1.426995, 1.426994, 7.948016], [1.426995, 1.426994, 15.896242], [4.280995, 1.427006, 7.948436], [4.280995, 1.427006, 15.896662], [1.427005, 4.280994, 48.914311], [1.427005, 4.280994, 7.948016], [1.427005, 4.280994, 15.896242], [4.281005, 4.281006, 7.948436], [4.281005, 4.281006, 15.896662], [0.000312, 1.4e-05, 1.987057], [0.000312, 1.4e-05, 9.935283], [0.000312, 1.4e-05, 17.883509], [2.853688, 2.854014, 1.987057], [2.853688, 2.854014, 9.935283], [2.853688, 2.854014, 17.883509], [1.426995, 1.426994, 3.974323], [1.426995, 1.426994, 11.922549], [1.426995, 1.426994, 19.870775], [4.280995, 1.427006, 3.973903], [4.280995, 1.427006, 11.922129], [4.280995, 1.427006, 19.870355], [1.427005, 4.280994, 3.974323], [1.427005, 4.280994, 11.922549], [1.427005, 4.280994, 19.870775], [4.281005, 4.281006, 3.973903], [4.281005, 4.281006, 11.922129], [4.281005, 4.281006, 19.870355], [5.707688, 5.707986, 5.96117], [5.707688, 5.707986, 13.909396], [2.854312, 2.853986, 5.96117], [2.854312, 2.853986, 13.909396], [2.854312, 2.853986, 21.857622], [0.0, 0.0, -0.0], [0.0, 0.0, 7.948226], [0.0, 0.0, 15.896452], [2.854, 2.854, 7.948226], [2.854, 2.854, 15.896452], [0.0, 0.0, 3.974113], [0.0, 0.0, 11.922339], [0.0, 0.0, 19.870565], [2.854, 2.854, 3.974113], [2.854, 2.854, 11.922339], [2.854, 2.854, 19.870565], [2.854032, 5.707911, 1.987057], [2.854032, 5.707911, 9.935283], [2.854032, 5.707911, 17.883509], [5.707968, 2.853911, 1.987057], [5.707968, 2.853911, 9.935283], [5.707968, 2.853911, 17.883509], [2.853968, 8.9e-05, 5.96117], [2.853968, 8.9e-05, 13.909396], [3.2e-05, 2.854089, 5.96117], [3.2e-05, 2.854089, 13.909396], [3.2e-05, 2.854089, 21.857622], [1.163362, 1.690881, 23.645295], [1.163362, 1.690881, 31.970495], [1.163362, 1.690881, 40.295695], [4.017362, 1.163119, 24.232549], [4.017362, 1.163119, 32.557749], [4.017362, 1.163119, 40.882949], [4.017362, 1.163119, 0.293627], [1.690638, 4.544881, 23.645295], [1.690638, 4.544881, 31.970495], [1.690638, 4.544881, 40.295695], [4.544638, 4.017119, 24.232549], [4.544638, 4.017119, 32.557749], [4.544638, 4.017119, 40.882949], [4.544638, 4.017119, 0.293627], [0.378951, 0.093075, 26.020222], [0.378951, 0.093075, 34.345422], [0.378951, 0.093075, 42.670622], [2.475049, 2.947075, 26.020222], [2.475049, 2.947075, 34.345422], [2.475049, 2.947075, 42.670622], [1.163362, 1.690881, 28.395148], [1.163362, 1.690881, 36.720348], [1.163362, 1.690881, 45.045548], [4.017362, 1.163119, 27.807895], [4.017362, 1.163119, 36.133095], [4.017362, 1.163119, 44.458295], [1.690638, 4.544881, 28.395148], [1.690638, 4.544881, 36.720348], [1.690638, 4.544881, 45.045548], [4.544638, 4.017119, 27.807895], [4.544638, 4.017119, 36.133095], [4.544638, 4.017119, 44.458295], [5.329049, 5.614925, 21.857622], [5.329049, 5.614925, 30.182822], [5.329049, 5.614925, 38.508022], [5.329049, 5.614925, 46.833222], [3.232951, 2.760925, 30.182822], [3.232951, 2.760925, 38.508022], [3.232951, 2.760925, 46.833222], [0.0, 0.0, 23.938922], [0.0, 0.0, 32.264122], [0.0, 0.0, 40.589322], [2.854, 2.854, 23.938922], [2.854, 2.854, 32.264122], [2.854, 2.854, 40.589322], [2.854, 2.854, 0.0], [0.0, 0.0, 28.101522], [0.0, 0.0, 36.426722], [0.0, 0.0, 44.751922], [2.854, 2.854, 28.101522], [2.854, 2.854, 36.426722], [2.854, 2.854, 44.751922], [2.879237, 5.540031, 26.020222], [2.879237, 5.540031, 34.345422], [2.879237, 5.540031, 42.670622], [5.682763, 2.686031, 26.020222], [5.682763, 2.686031, 34.345422], [5.682763, 2.686031, 42.670622], [2.828763, 0.167969, 21.857622], [2.828763, 0.167969, 30.182822], [2.828763, 0.167969, 38.508022], [2.828763, 0.167969, 46.833222], [0.025237, 3.021969, 30.182822], [0.025237, 3.021969, 38.508022], [0.025237, 3.021969, 46.833222]]}, "structure_after_relaxing_A": {"symbols": ["O", "O", "O", "O", "O", "O", "O", "O", "O", "O", "O", "O", "O", "O", "O", "O", "O", "O", "O", "O", "O", "O", "O", "O", "O", "O", "O", "O", "O", "O", "O", "O", "O", "Ta", "Ta", "Ta", "Ta", "Ta", "Ta", "Ta", "Ta", "Ta", "Ta", "Ta", "K", "K", "K", "K", "K", "K", "K", "K", "K", "K", "K", "O", "O", "O", "O", "O", "O", "O", "O", "O", "O", "O", "O", "O", "O", "O", "O", "O", "O", "O", "O", "O", "O", "O", "O", "O", "O", "O", "O", "O", "O", "O", "O", "O", "O", "O", "O", "O", "O", "O", "Zr", "Zr", "Zr", "Zr", "Zr", "Zr", "Zr", "Zr", "Zr", "Zr", "Zr", "Zr", "Zr", "Sr", "Sr", "Sr", "Sr", "Sr", "Sr", "Sr", "Sr", "Sr", "Sr", "Sr", "Sr", "Sr"], "cell": [[5.708, 0.0, 0.0], [0.0, 5.708, 0.0], [0.0, 0.0, 48.914522]], "positions": [[1.404712, 1.371936, 48.639611], [1.426995, 1.426994, 7.948016], [1.401389, 1.422224, 15.88707], [4.280995, 1.427006, 7.948436], [4.260575, 1.436297, 15.90269], [1.366312, 4.30908, 48.636094], [1.427005, 4.280994, 7.948016], [1.406211, 4.288795, 15.883837], [4.281005, 4.281006, 7.948436], [4.256253, 4.275228, 15.902272], [0.079393, -0.003033, 1.955661], [0.000312, 1.4e-05, 9.935283], [0.011334, -0.013745, 17.876591], [2.815938, 2.852349, 2.03813], [2.853688, 2.854014, 9.935283], [2.804438, 2.847452, 17.874803], [1.440466, 1.430732, 3.999314], [1.426995, 1.426994, 11.922549], [1.443945, 1.389877, 19.933892], [4.306005, 1.415201, 3.95716], [4.280995, 1.427006, 11.922129], [4.274596, 1.417323, 19.816131], [1.442623, 4.279724, 4.000089], [1.427005, 4.280994, 11.922549], [1.4491, 4.298827, 19.939199], [4.30717, 4.295431, 3.957697], [4.281005, 4.281006, 11.922129], [4.248461, 4.300124, 19.838877], [5.709002, 5.708203, 5.95826], [5.707688, 5.707986, 13.909396], [2.879208, 2.853902, 5.974738], [2.854312, 2.853986, 13.909396], [2.958478, 2.78614, 21.798443], [-0.023565, 0.015007, -0.026465], [0.0, 0.0, 7.948226], [0.090346, 0.010286, 15.89213], [2.854, 2.854, 7.948226], [2.940027, 2.86504, 15.893188], [-0.085624, 0.003007, 3.979786], [0.0, 0.0, 11.922339], [0.000201, 0.091446, 19.873452], [2.75139, 2.856133, 3.974951], [2.854, 2.854, 11.922339], [2.872989, 2.950516, 19.872377], [2.835642, 5.715406, 1.994041], [2.854032, 5.707911, 9.935283], [2.875601, 5.737598, 17.853735], [5.666526, 2.862625, 1.99428], [5.707968, 2.853911, 9.935283], [5.73498, 2.882905, 17.871585], [2.834434, 0.000346, 5.971058], [2.853968, 8.9e-05, 13.909396], [-0.027067, 2.855541, 5.969882], [3.2e-05, 2.854089, 13.909396], [0.009038, 2.910293, 21.895446], [1.190136, 1.674213, 23.871403], [1.163362, 1.690881, 31.970495], [1.160234, 1.691894, 40.303973], [4.030982, 1.162549, 24.082506], [4.017362, 1.163119, 32.557749], [4.010632, 1.155246, 40.874841], [4.351352, 1.427669, -0.040864], [1.766342, 4.603144, 23.713713], [1.690638, 4.544881, 31.970495], [1.692696, 4.546815, 40.302059], [4.527624, 4.046001, 24.246164], [4.544638, 4.017119, 32.557749], [4.55176, 4.009035, 40.873391], [4.286066, 4.353896, -0.048249], [0.333064, 0.053658, 26.034245], [0.378951, 0.093075, 34.345422], [0.34949, 0.081798, 42.670814], [2.52615, 2.955833, 26.033497], [2.475049, 2.947075, 34.345422], [2.500917, 2.941346, 42.662181], [1.168261, 1.690936, 28.384807], [1.163362, 1.690881, 36.720348], [1.098555, 1.7459, 44.967205], [4.01305, 1.152702, 27.814442], [4.017362, 1.163119, 36.133095], [3.989447, 1.128435, 44.526594], [1.699093, 4.546438, 28.394593], [1.690638, 4.544881, 36.720348], [1.74691, 4.598663, 44.974716], [4.571293, 3.995211, 27.856275], [4.544638, 4.017119, 36.133095], [4.570777, 3.987932, 44.533805], [5.542485, 5.693764, 21.802226], [5.330934, 5.621265, 30.190093], [5.329049, 5.614925, 38.508022], [5.477324, 5.681427, 46.853064], [3.233865, 2.755294, 30.190379], [3.232951, 2.760925, 38.508022], [3.104212, 2.799574, 46.81028], [0.040213, -0.02512, 23.969414], [0.0, 0.0, 32.264122], [-0.004835, -0.000652, 40.582524], [2.838138, 2.855019, 23.972639], [2.854, 2.854, 32.264122], [2.857997, 2.853847, 40.581406], [2.844475, 2.870396, -0.031816], [-0.002211, -0.000321, 28.114992], [0.0, 0.0, 36.426722], [0.020275, -0.018507, 44.744048], [2.867382, 2.861309, 28.115364], [2.854, 2.854, 36.426722], [2.831668, 2.833632, 44.739467], [2.883152, 5.572977, 25.982531], [2.879237, 5.540031, 34.345422], [2.873639, 5.540361, 42.676072], [5.703751, 2.696684, 26.026319], [5.682763, 2.686031, 34.345422], [5.686531, 2.687359, 42.677336], [2.882815, 0.121633, 21.88185], [2.829464, 0.169862, 30.18282], [2.828763, 0.167969, 38.508022], [2.873365, 0.057222, 46.866131], [0.028135, 3.02144, 30.180552], [0.025237, 3.021969, 38.508022], [-0.035827, 2.903068, 46.866299]]}}, "run_times": ["r²SCAN relaxation of a strained layer in the DFT code, 4 runs (20 atoms): 16 to 76 s each on 16 vCPUs (AMD EPYC, Intel Xeon).", "r²SCAN bands and permittivity of a strained layer in the DFT code, 2 runs (20 atoms): 43 to 104 s each on 16 vCPUs (AMD EPYC, Intel Xeon).", "r²SCAN, HSE06, dielectric-dependent hybrid and spin–orbit levels of a strained layer in the DFT code, 2 runs (20 atoms): 104 s each on 16 vCPUs (AMD EPYC).", "r²SCAN relaxation of the superlattice (120 atoms): 255 s on 16 vCPUs (AMD EPYC)."]}